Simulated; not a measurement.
{"formula": "LiCe2CuO2Te2", "space_group": "P-4m2", "property": "electric field gradients and quadrupole couplings", "method": {"name": "r²SCAN", "program": "dft", "known_error": "In our tests on 74 crystals, none a known magnet or with a U, 83 quadrupole couplings lay typically 10% from the measured ones, but small ones can be far off, and in four salts with nearly degenerate d orbitals Fe's Mössbauer splittings were mostly 1.6 to 3 times too large."}, "notes": ["The gradients are for atoms at rest. Vzz is the tensor's principal value of largest size. A coupling is the size of eQVzz/h, for the isotope's tabulated quadrupole moment Q (Stone, IAEA, INDC(NDS)-0833, 2021). A site's number counts its element's sites in the structure's order.", "Spin–orbit coupling is left out, which can move the gradients at and beside Ce and Te. In our tests it moved some heavy elements' by next to nothing, and Bi's in Bi₂Se₃ by over half.", "The remaining notes are on the crystal's structure and ground state.", "r²SCAN leaves the 4f electron of trivalent Ce at the Fermi level, which can make an insulator a metal. A partly filled 4f shell has several states in r²SCAN, and a calculation can end in one that is up to 0.1 eV per atom above the lowest.", "Beside the open 4f shell of trivalent Ce, Eu or Yb, the gap in r²SCAN usually opens at the 4f levels, and was 4 to 8 times too narrow in our tests on five oxides.", "r²SCAN can choose the wrong magnetic order, or give one to a crystal that really has none."], "caution": "The crystal's structure or ground state is in some doubt; see the notes after the results.", "values": {"sites": {"Li": {"Vzz_1e21_V_per_m2": 0.0}, "Ce": {"Vzz_1e21_V_per_m2": null}, "Cu": {"Vzz_1e21_V_per_m2": -0.62, "asymmetry": 0.0, "Vzz_axis": "along c", "isotope": "63Cu", "quadrupole_coupling_size_MHz": 3.28, "highest_NQR_line_MHz": 1.64}, "O1": {"Vzz_1e21_V_per_m2": 0.41, "asymmetry": 0.0, "isotope": "17O", "quadrupole_coupling_size_MHz": 0.251, "highest_NQR_line_MHz": 0.075}, "O2": {"Vzz_1e21_V_per_m2": 0.093, "asymmetry": 0.1, "isotope": "17O", "quadrupole_coupling_size_MHz": 0.058, "highest_NQR_line_MHz": 0.017}, "Te": {"Vzz_1e21_V_per_m2": -11.6, "asymmetry": 0.47}}}, "structure": {"cell": {"a": 4.166, "c": 9.414}, "sites": [["Li", "1a", 0, 0, 0], ["Ce", "2g", 0, 0.5, 0.3778], ["Cu", "1b", 0.5, 0.5, 0], ["O", "1c", 0.5, 0.5, 0.5], ["O", "1d", 0, 0, 0.5], ["Te", "2g", 0, 0.5, 0.8229]], "relaxed_in": "r²SCAN", "starting_structure": "a calculated one from the Open Quantum Materials Database"}, "ground_state": {"method": "r²SCAN", "program": "dft", "energy_above_hull_meV_per_atom": 9, "magnetic_order": "antiferromagnetic", "kind_of_order_is_decided_in_this_method": false}, "notes_on_the_results": {"notes": ["In 10²¹ V/m², Vzz comes out as +10.0 (asymmetry 0.05) at Ce. That isn't given as a value, since the f shell may be partly filled, and this calculation can't be relied on for which of its orbitals are filled.", "By Löwdin's projections, Cu's d orbitals hold 9.87 electrons, and dxy + dx²−y² − (dxz + dyz)/2 − dz² is +0.01, with z along the axis of Vzz. These counts move charge from anions to cations, so they compare only between sites with like neighbours, and to about 0.03 electron. A positive imbalance makes Vzz more positive, but uneven p orbitals, which aren't counted, often outweigh it.", "At Li, Vzz is under 0.005 in size, and is counted as zero.", "The gradients are those of the magnetic state, whose order, uneven filling of the orbitals or slight distortion can give a site a gradient or an asymmetry that the structure's symmetry forbids. Where it makes a site's atoms differ, the largest is given. Vzz runs from −0.62 to −0.59 at Cu and from +0.32 to +0.41 at O1. An NQR line leaves out the hyperfine field of that order, which would split it.", "The remaining notes are on the crystal's structure and ground state.", "The magnetic order is undecided, since the states that were compared may fill their orbitals differently."]}, "run_times": {"this_property": ["r²SCAN single point with electric field gradients (32 atoms, 64 k-points, spin-polarised): 11 min on 16 vCPUs (Intel Xeon).", "r²SCAN single point (32 atoms, 64 k-points, spin-polarised): 9.6 min on 16 vCPUs (Intel Xeon).", "Together these used 5.5 vCPU-hours."]}}